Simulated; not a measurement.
{"formula": "Rb2BaSrBr6", "space_group": "P2_1/c", "property": "electric field gradients and quadrupole couplings", "method": {"name": "r²SCAN+rVV10", "program": "dft", "known_error": "In our tests on 74 crystals, 83 quadrupole couplings of various elements lay typically 10% from the measured ones, and within 25% four times in five, though small ones can be far off."}, "notes": ["The gradients are for atoms at rest. Vzz is the tensor's principal value of largest size. A coupling is the size of eQVzz/h, for the isotope's tabulated quadrupole moment Q (Stone, IAEA, INDC(NDS)-0833, 2021). A site's number counts its element's sites in the structure's order.", "The remaining notes are on the crystal's structure and ground state.", "The gap of a halide in r²SCAN+rVV10 is typically 25 to 35% too narrow, by our tests."], "caution": "Some of these results are doubtful; see the notes after them.", "structure": {"cell": {"a": 7.895, "b": 8.618, "c": 13.97, "beta": 124.15}, "sites": [["Rb", "4e", 0.2848, 0.0871, 0.7509], ["Ba", "2a", 0, 0, 0], ["Sr", "2d", 0.5, 0, 0.5], ["Br", "4e", 0.1271, 0.0471, 0.2576], ["Br", "4e", 0.2517, 0.6851, 0.0635], ["Br", "4e", 0.3921, 0.1984, 0.0661]], "relaxed_in": "r²SCAN+rVV10", "starting_structure": "a calculated one from the Alexandria database"}, "values": {"sites": {"Rb": {"Vzz_1e21_V_per_m2": -2.12, "asymmetry": 0.69, "isotope": "87Rb", "quadrupole_coupling_size_MHz": 6.83, "highest_NQR_line_MHz": 3.67}, "Ba": {"Vzz_1e21_V_per_m2": -1.43, "asymmetry": 0.86, "isotope": "137Ba", "quadrupole_coupling_size_MHz": 8.15, "highest_NQR_line_MHz": 4.55}, "Sr": {"Vzz_1e21_V_per_m2": 0.89, "asymmetry": 0.43, "isotope": "87Sr", "quadrupole_coupling_size_MHz": 6.53, "highest_NQR_line_MHz": 1.07}, "Br1": {"Vzz_1e21_V_per_m2": 4.42, "asymmetry": 0.7, "Vzz_axis": "at 14° to its shortest bond (to Sr)", "isotope": "79Br", "quadrupole_coupling_size_MHz": 33.0, "highest_NQR_line_MHz": 17.8}, "Br2": {"Vzz_1e21_V_per_m2": 4.63, "asymmetry": 0.41, "Vzz_axis": "at 23° to its shortest bond (to Sr)", "isotope": "79Br", "quadrupole_coupling_size_MHz": 34.5, "highest_NQR_line_MHz": 17.8}, "Br3": {"Vzz_1e21_V_per_m2": 4.97, "asymmetry": 0.48, "Vzz_axis": "towards a neighbouring Sr", "isotope": "79Br", "quadrupole_coupling_size_MHz": 37.1, "highest_NQR_line_MHz": 19.2}}}, "ground_state": {"method": "r²SCAN+rVV10", "program": "dft", "energy_above_hull_meV_per_atom": 50, "magnetic_order": "none"}, "notes_on_the_results": {"notes": ["By Löwdin's projections, Br1's p orbital along the axis of Vzz holds 1.81 electrons, and the two across it 1.88 each on average; Br2's p orbital along the axis of Vzz holds 1.81 electrons, and the two across it 1.88 each on average; Br3's p orbital along the axis of Vzz holds 1.81 electrons, and the two across it 1.88 each on average. These counts move charge from anions to cations, so they compare only between sites with like neighbours, and to about 0.03 electron. In our tests an imbalance of under 0.2 electron followed the gradient poorly.", "Where the asymmetry is near 1, Vzz's sign and axis say little."]}, "run_times": {"this_property": ["r²SCAN+rVV10 single point with electric field gradients (20 atoms, 60 k-points): 38 s on 16 vCPUs (Intel Xeon).", "r²SCAN+rVV10 single point (20 atoms, 60 k-points): 30 s on 16 vCPUs (Intel Xeon).", "Together these used 18 vCPU-minutes."]}}